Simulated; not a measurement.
{"subject": "A step of wet etching: the Si–H bond of Si(OSiH₃)₂(SiH₃)–H, attacked in water by H₂SO₅, as an oxidant, with 3 further water molecules", "context": "The cluster is a free molecule that stands for one site of silicon's native oxide, with no lattice to hold it. The etchant is met in sulfuric acid with H₂O₂. Clusters and etchants are crossed systematically, so this needn't be a workable etch, and one step's rate isn't a film's etch rate.", "cluster_smiles": "[SiH3]O[Si:1]([SiH3])(O[SiH3])[H:2]", "etchant_smiles": "[OH:3][O:4]S(O)(=O)=O", "numbered_atoms": "1 is the centre, 2 leaves it, and 3 or an atom like it attacks, and parts from 4. Protons on N, O, S and halogens are free to move, so the names are of the starting forms.", "total_charge": 0, "method": {"search": "A learned potential (OrbMol-v2), with a correction for the solvent that we fitted to DFT, searched at random for the complexes, intermediates and saddles, with protons passing directly or by way of the other molecules. It kept only paths on which the named etchant breaks the named bond, though a water may bind the centre too, and which leave the cluster's other bonds whole. So an attack by another of the molecules, on another bond or on a capping group may be faster. Most of that search ran on a quicker network that we taught to copy the potential, which then refined the lowest. A further search sought only a 1,2-shift, in which the oxidant's O binds one end of the bond, and the other end moves on to it as the oxidant splits. All structures are closed shells, so no path by way of radicals, or of the solid's own electrons and holes, was searched.", "structures_and_vibrations": "B3LYP-D4 in PySCF, in a C-PCM continuum of water with SMD's radii (but at least 2 Å for metals), then converged the lowest candidates, followed each saddle downhill to both its ends by relaxations in short steps, and gave the vibrations, by differences of its forces. Its basis is def2-SVP on H to F, and def2-TZVP on heavier atoms without the main groups' f functions, with diffuse functions on N, chalcogens and halogens. Every structure, vibration and energy here is from DFT or beyond. ", "energies": "Final energies are single points by PySCF, in the def2-TZVPD basis with density fitting, in SMD's continuum of water at 25 °C, with SMD18's radii for Br and I and at least 2 Å for each metal. Elements past Kr have def2's scalar-relativistic core potentials, and there is no other relativity, no spin–orbit coupling and no counterpoise correction. The second continuum is C-PCM, with 1.2 times the van der Waals radii (1.32 Å for H, and at least 2.4 Å for metals) and no surface tensions. The values in a vacuum are on the same structures. There most ions with two or more negative charges don't bind their last electrons, which only the basis holds in. CCSD(T) is a composite estimate of its basis limit in a vacuum, with ωB97M-V's solvation energy added: Hartree–Fock in quadruple zeta, MP2's correlation extrapolated from triple and quadruple zeta (both by PySCF), and Psi4's DLPNO-CCSD(T) less its local MP2 in triple zeta, with its normal cut-offs, but for a tight one on pairs and looser ones on triples. The bases are jun-cc-pV(n+d)Z for H, B to F and Al to Cl, cc-pwCVnZ for the d block, and aug-cc-pwCVnZ less its highest diffuse shell for the heavier p block, with core potentials from Cu on. The d block's outer cores and the heavier p block's d shells are correlated, and other cores are frozen. On 14 small reactions of ours, the local approximation was 0.014 eV (0.6% of their mean size) from canonical CCSD(T) on average, and at most 0.04 eV (3%), and bound every complex a little too weakly.", "charges_and_bond_orders": "Charges, Wiberg's bond orders (both in intrinsic atomic orbitals) and frontier levels are ωB97M-V's in SMD. Atoms are numbered by their lines in that point's own structure, and angles are in degrees.", "free_energies": "A free energy adds to each method's energy the zero-point and thermal terms of a rigid rotor and harmonic oscillator, with Grimme's free-rotor entropy for soft modes, at 1 mol/L. Each state is the lowest arrangement that was found for it, with no symmetry number or entropy of conformers, so values are for one bond. Changes of conformer and of hydrogen bonds, the moves of protons away from an intermediate's centre or within the reactants' and products' complexes, and a metal's uptake of water are all taken to be fast.", "barriers_and_rates": "The barrier is the largest rise in free energy along the path, from the separate reactants, their complex, or any intermediate that is reached before that rise's top. B3LYP-D4, with estimated thermal terms, judges which minima off the path are so reached. But where such a minimum seemed deep enough to raise the barrier, and its way in lay within about 30 kJ/mol of that top, ωB97M-V at 25 °C settles it for all methods. Every method's barrier is along the path that is lowest by ωB97M-V, which needn't be its own lowest. Rates are Eyring's, with no tunnelling or recrossing. The continuum is that of pure water at 25 °C at every temperature, which is a rough stand-in for a hot or concentrated bath, and its own entropy is counted in the energy. Bringing molecules together costs a gas's entropy here, so a barrier from the separate reactants probably grows too fast with temperature, by roughly 15 kJ/mol in 100 K, and these rates give no reliable activation energy."}, "known_errors": "These calculations missed their check against measurements, in every method. On 31 measured rates of molecules in water, ωB97M-V's barriers are 13 kJ/mol (17%) off on average, which is over a hundredfold in rate. It orders 49 of 53 clearly different pairs of molecules' rates rightly, but its differences are about as far off as the measured ones are large. Against 19 etch rates of Si, Ge and their compounds, each taken as one site's barrier, it's 27 kJ/mol (30%) off, and orders only 16 of 21 clear pairs rightly, so it doesn't predict selectivities. Its 22 activation energies are 30 kJ/mol (51%) too low on average. No molecule tested an oxidation, fluoride's attack on Si, or any bond of Si or Ge but Si–O, and nothing tested HfO₂, ZrO₂, a low-k film or any III–V compound but AlN. For Si–Si and Si–H bonds, ωB97M-V's barriers are 4 kJ/mol (5%) off on average against five etch rates of silicon, in baths with no oxidant. In our oxidations by peroxides, ωB97M-V is on average 14 kJ/mol (about 12% of the barrier) above CCSD(T) at 100 highest saddles whose O–O is over 1.7 Å, by up to 49, but on average level with it at 292 shorter ones. So a barrier with a long O–O is probably too high, and its choice between two mechanisms with unlike O–O lengths is unreliable. The products' complex is the lowest oxidised form that was found, which may lie further steps beyond the last saddle. In our own tests, three new searches in place of the one, with an earlier and less thorough way of following them up, moved 102 barriers by 4 kJ/mol (6%) on average, 13 of them by over 10, and by at most 26. Converging and vibrating the structures again in a triple-zeta basis on every atom moved 21 smaller cases' barriers by 1.2 kJ/mol (1.4%) on average, and by at most 4. The forces leave out the grid's response. Adding it, on a finer grid, moved 34 structures' free energies by 0.3 kJ/mol on average (0.4% of a typical barrier), and by at most 3.", "separate_reactants": {"about": "The zero of every level is the cluster alone at 1 mol/L, and the etchant together with its waters at 1 mol/L, each in the continuum. That leaves out the coming together of HSO₅⁻ and H₃O⁺ from a dilute bath, whose free energy is +20 kJ/mol by ωB97M-V at 1 mol/L, from three waters round each.", "cluster": {"centre": "Si3", "centre's_charge": 1.24, "centre's_neighbours": [{"atoms": "Si3–H10", "group": "H, which leaves", "length_ang": 1.479, "bond_order": 0.88, "charge": -0.18}, {"atoms": "Si3–O2", "group": "O(Si)", "length_ang": 1.641, "bond_order": 0.73, "charge": -1.01, "hydrogen_bonds_accepted": 0, "angle_from_the_leaving_atom": 107}, {"atoms": "Si3–Si4", "group": "SiH₃", "length_ang": 2.351, "bond_order": 0.93, "charge": 0.31, "angle_from_the_leaving_atom": 114}, {"atoms": "Si3–O5", "group": "O(Si)", "length_ang": 1.641, "bond_order": 0.73, "charge": -1.01, "hydrogen_bonds_accepted": 0, "angle_from_the_leaving_atom": 107}], "highest_filled_eV": -9.711, "lowest_empty_eV": 0.897}, "etchant_with_its_waters": {"molecules": "HSO₅⁻ + H₃O⁺ + 2 H₂O", "highest_filled_eV": -10.793}}, "mechanism": "oxidation in several steps", "lowest_path_found": [{"point": "the reactants' complex", "molecules": "Si₄H₁₀O₂ + HSO₅⁻ + H₃O⁺ + 2 H₂O", "free_energy_at_25_C_kJ_per_mol": {"ωB97M-V": 33.2, "PBE0-D3(BJ)": 28.1, "r²SCAN-D4": 31.5, "LC-ωPBE-D3(BJ)": 30.2, "ωB97M-V in C-PCM": 36.0}, "energy_without_thermal_terms_by_ωB97M-V_kJ_per_mol": -30.5, "centre": "Si3", "centre's_charge": 1.18, "centre's_neighbours": [{"atoms": "Si3–H7", "group": "H, which leaves", "length_ang": 1.483, "bond_order": 0.88, "charge": -0.17}, {"atoms": "Si3–O2", "group": "O(Si)", "length_ang": 1.665, "bond_order": 0.7, "charge": -0.99, "hydrogen_bonds_accepted": 1, "angle_from_the_leaving_atom": 107}, {"atoms": "Si3–Si4", "group": "SiH₃", "length_ang": 2.343, "bond_order": 0.95, "charge": 0.38, "angle_from_the_leaving_atom": 114}, {"atoms": "Si3–O5", "group": "O(Si)", "length_ang": 1.658, "bond_order": 0.72, "charge": -0.99, "hydrogen_bonds_accepted": 1, "angle_from_the_leaving_atom": 108}]}, {"point": "saddle 1", "what": "Between the two ends of its descents, Si3–O8 forms, H27 moves from O15 to O2, H30 moves from O14 to O15 and H32 moves from O8 to O16.", "unstable_mode_per_cm": "265i", "that_mode_mostly_changes": ["O8–H32", "O16–H32"], "free_energy_at_25_C_kJ_per_mol": {"ωB97M-V": 86.6, "PBE0-D3(BJ)": 86.8, "r²SCAN-D4": 83.0, "LC-ωPBE-D3(BJ)": 81.9, "ωB97M-V in C-PCM": 83.9}, "energy_without_thermal_terms_by_ωB97M-V_kJ_per_mol": 32.0, "centre": "Si3", "centre's_charge": 1.15, "centre's_neighbours": [{"atoms": "Si3–H7", "group": "H, which leaves", "length_ang": 1.469, "bond_order": 0.88, "charge": -0.17}, {"atoms": "Si3–O2", "group": "OH(Si)", "length_ang": 1.926, "bond_order": 0.37, "charge": -0.86, "hydrogen_bonds_accepted": 0, "angle_from_the_leaving_atom": 89}, {"atoms": "Si3–Si4", "group": "SiH₃", "length_ang": 2.34, "bond_order": 0.94, "charge": 0.35, "angle_from_the_leaving_atom": 126}, {"atoms": "Si3–O5", "group": "O(Si)", "length_ang": 1.653, "bond_order": 0.7, "charge": -1.0, "hydrogen_bonds_accepted": 0, "angle_from_the_leaving_atom": 119}, {"atoms": "Si3–O8", "group": "O(O)", "length_ang": 1.943, "bond_order": 0.39, "charge": -0.43, "hydrogen_bonds_accepted": 1, "angle_from_the_leaving_atom": 88}], "other_changing_bonds": [{"atoms": "O2–H27", "length_ang": 1.062, "bond_order": 0.58}, {"atoms": "O8–H32", "length_ang": 1.269, "bond_order": 0.36}, {"atoms": "O15–H27", "length_ang": 1.431, "bond_order": 0.24}, {"atoms": "O16–H32", "length_ang": 1.153, "bond_order": 0.47}]}, {"point": "intermediate 1", "what": "an adduct", "molecules": "Si₄H₁₁SO₇⁻ + H₃O⁺ + 2 H₂O", "free_energy_at_25_C_kJ_per_mol": {"ωB97M-V": 61.3, "PBE0-D3(BJ)": 62.5, "r²SCAN-D4": 56.9, "LC-ωPBE-D3(BJ)": 61.2, "ωB97M-V in C-PCM": 67.2}, "energy_without_thermal_terms_by_ωB97M-V_kJ_per_mol": 8.5, "centre": "Si3", "centre's_charge": 1.17, "centre's_neighbours": [{"atoms": "Si3–H7", "group": "H, which leaves", "length_ang": 1.47, "bond_order": 0.88, "charge": -0.18}, {"atoms": "Si3–O2", "group": "OH(Si)", "length_ang": 2.123, "bond_order": 0.25, "charge": -0.86, "hydrogen_bonds_accepted": 0, "angle_from_the_leaving_atom": 84}, {"atoms": "Si3–Si4", "group": "SiH₃", "length_ang": 2.347, "bond_order": 0.92, "charge": 0.35, "angle_from_the_leaving_atom": 124}, {"atoms": "Si3–O5", "group": "O(Si)", "length_ang": 1.65, "bond_order": 0.7, "charge": -1.0, "hydrogen_bonds_accepted": 0, "angle_from_the_leaving_atom": 115}, {"atoms": "Si3–O8", "group": "O(O)", "length_ang": 1.778, "bond_order": 0.55, "charge": -0.51, "hydrogen_bonds_accepted": 1, "angle_from_the_leaving_atom": 98}], "imaginary_modes_counted_as_real_per_cm": ["115i"]}, {"point": "saddle 2", "what": "Between the two ends of its descents, H7–O8 forms, Si3–H7 breaks, O8–O9 breaks, H27 moves from O16 to O11, H29 moves from O14 to O15 and H32 moves from O2 to O16.", "unstable_mode_per_cm": "469i", "that_mode_mostly_changes": ["H7–O8", "O8–O9"], "free_energy_at_25_C_kJ_per_mol": {"ωB97M-V": 120.2, "PBE0-D3(BJ)": 101.6, "r²SCAN-D4": 73.4, "LC-ωPBE-D3(BJ)": 129.1, "ωB97M-V in C-PCM": 129.6}, "energy_without_thermal_terms_by_ωB97M-V_kJ_per_mol": 62.7, "centre": "Si3", "centre's_charge": 1.26, "centre's_neighbours": [{"atoms": "Si3–H7", "group": "H, which leaves", "length_ang": 1.578, "bond_order": 0.6, "charge": -0.21}, {"atoms": "Si3–O2", "group": "O(Si)", "length_ang": 1.756, "bond_order": 0.53, "charge": -0.97, "hydrogen_bonds_accepted": 1, "angle_from_the_leaving_atom": 164}, {"atoms": "Si3–Si4", "group": "SiH₃", "length_ang": 2.352, "bond_order": 0.9, "charge": 0.31, "angle_from_the_leaving_atom": 90}, {"atoms": "Si3–O5", "group": "O(Si)", "length_ang": 1.671, "bond_order": 0.67, "charge": -1.01, "hydrogen_bonds_accepted": 0, "angle_from_the_leaving_atom": 95}, {"atoms": "Si3–O8", "group": "O(O)", "length_ang": 1.746, "bond_order": 0.59, "charge": -0.5, "hydrogen_bonds_accepted": 1, "angle_from_the_leaving_atom": 68}], "other_changing_bonds": [{"atoms": "O2–H32", "length_ang": 1.449, "bond_order": 0.22}, {"atoms": "H7–O8", "length_ang": 1.868, "bond_order": 0.13}, {"atoms": "O8–O9", "length_ang": 1.606, "bond_order": 0.78}, {"atoms": "O11–H27", "length_ang": 1.539, "bond_order": 0.18}, {"atoms": "O14–H29", "length_ang": 1.083, "bond_order": 0.56}, {"atoms": "O15–H29", "length_ang": 1.388, "bond_order": 0.27}, {"atoms": "O16–H27", "length_ang": 1.026, "bond_order": 0.64}, {"atoms": "O16–H32", "length_ang": 1.057, "bond_order": 0.6}], "other_imaginary_modes_counted_as_real_per_cm": ["18i"]}, {"point": "the products' complex", "molecules": "Si₄H₁₀O₃ + HSO₄⁻ + H₃O⁺ + 2 H₂O", "free_energy_at_25_C_kJ_per_mol": {"ωB97M-V": -439.9, "PBE0-D3(BJ)": -440.0, "r²SCAN-D4": -433.2, "LC-ωPBE-D3(BJ)": -447.5, "ωB97M-V in C-PCM": -435.2}, "energy_without_thermal_terms_by_ωB97M-V_kJ_per_mol": -509.2, "centre": "Si3", "centre's_charge": 1.51, "centre's_neighbours": [{"atoms": "Si3–H7", "group": "H(O), which leaves", "length_ang": 2.288, "bond_order": 0, "charge": 0.4}, {"atoms": "Si3–O2", "group": "O(Si)", "length_ang": 1.652, "bond_order": 0.7, "charge": -1.0, "hydrogen_bonds_accepted": 1}, {"atoms": "Si3–Si4", "group": "SiH₃", "length_ang": 2.333, "bond_order": 0.92, "charge": 0.35}, {"atoms": "Si3–O5", "group": "O(Si)", "length_ang": 1.63, "bond_order": 0.74, "charge": -1.01, "hydrogen_bonds_accepted": 0}, {"atoms": "Si3–O8", "group": "OH", "length_ang": 1.649, "bond_order": 0.74, "charge": -0.87, "hydrogen_bonds_accepted": 1}]}], "barrier": {"at_25_C_kJ_per_mol": {"ωB97M-V": 120.2, "PBE0-D3(BJ)": 101.6, "r²SCAN-D4": 83.0, "LC-ωPBE-D3(BJ)": 129.1, "ωB97M-V in C-PCM": 129.6}, "range_over_the_methods_kJ_per_mol": 46.6, "that_range_as_percent_of_ωB97M-V's_barrier": 39, "by_ωB97M-V_it_runs": "from the separate reactants to saddle 2", "its_parts_by_ωB97M-V_kJ_per_mol": {"energy_in_a_vacuum": 42.4, "the_continuum": 20.3, "zero_point_energy": -2.4, "thermal_enthalpy": -2.6, "minus_T_times_entropy": 62.4}, "the_same_rise_by_the_structures'_B3LYP-D4_kJ_per_mol": 103.8}, "rates": [{"celsius": 25, "barrier_by_ωB97M-V_kJ_per_mol": 120.2, "log10_of_the_rate_per_second_with_1_mol_per_L_of_etchant_with_its_parts_together": {"ωB97M-V": -8.3, "PBE0-D3(BJ)": -5.0, "r²SCAN-D4": -1.8, "LC-ωPBE-D3(BJ)": -9.8, "ωB97M-V in C-PCM": -9.9}}, {"celsius": 80, "barrier_by_ωB97M-V_kJ_per_mol": 131.8, "log10_of_the_rate_per_second_with_1_mol_per_L_of_etchant_with_its_parts_together": {"ωB97M-V": -6.6, "PBE0-D3(BJ)": -3.9, "r²SCAN-D4": -1.0, "LC-ωPBE-D3(BJ)": -7.9, "ωB97M-V in C-PCM": -8.0}}, {"celsius": 130, "barrier_by_ωB97M-V_kJ_per_mol": 142.4, "log10_of_the_rate_per_second_with_1_mol_per_L_of_etchant_with_its_parts_together": {"ωB97M-V": -5.5, "PBE0-D3(BJ)": -3.1, "r²SCAN-D4": -0.5, "LC-ωPBE-D3(BJ)": -6.7, "ωB97M-V in C-PCM": -6.8}}], "another_path": {"mechanism": "oxidation in one step", "points": ["the reactants' complex", {"point": "saddle 3", "what": "Between the two ends of its descents, Si3–O8 forms, H7–O8 forms, Si3–H7 breaks, O8–O9 breaks, H27 moves from O15 to O12 and H32 moves from O8 to O14.", "unstable_mode_per_cm": "444i", "that_mode_mostly_changes": ["H7–O8", "O8–O9"], "free_energy_at_25_C_kJ_per_mol": {"ωB97M-V": 130.4, "PBE0-D3(BJ)": 116.7, "r²SCAN-D4": 87.6, "LC-ωPBE-D3(BJ)": 142.4, "ωB97M-V in C-PCM": 147.0}, "energy_without_thermal_terms_by_ωB97M-V_kJ_per_mol": 65.3, "centre": "Si3", "centre's_charge": 1.29, "centre's_neighbours": [{"atoms": "Si3–H7", "group": "H, which leaves", "length_ang": 1.564, "bond_order": 0.61, "charge": -0.21}, {"atoms": "Si3–O2", "group": "O(Si)", "length_ang": 1.677, "bond_order": 0.62, "charge": -1.02, "hydrogen_bonds_accepted": 0, "angle_from_the_leaving_atom": 158}, {"atoms": "Si3–Si4", "group": "SiH₃", "length_ang": 2.37, "bond_order": 0.86, "charge": 0.27, "angle_from_the_leaving_atom": 89}, {"atoms": "Si3–O5", "group": "O(Si)", "length_ang": 1.697, "bond_order": 0.63, "charge": -0.98, "hydrogen_bonds_accepted": 1, "angle_from_the_leaving_atom": 97}, {"atoms": "Si3–O8", "group": "O(O)", "length_ang": 1.767, "bond_order": 0.56, "charge": -0.49, "hydrogen_bonds_accepted": 1, "angle_from_the_leaving_atom": 67}], "other_changing_bonds": [{"atoms": "H7–O8", "length_ang": 1.849, "bond_order": 0.13}, {"atoms": "O8–O9", "length_ang": 1.6, "bond_order": 0.78}, {"atoms": "O8–H32", "length_ang": 1.482, "bond_order": 0.2}, {"atoms": "O12–H27", "length_ang": 1.544, "bond_order": 0.18}, {"atoms": "O14–H32", "length_ang": 1.043, "bond_order": 0.62}, {"atoms": "O15–H27", "length_ang": 1.028, "bond_order": 0.64}]}, "the products' complex"], "barrier_at_25_C_kJ_per_mol": {"ωB97M-V": 130.4, "PBE0-D3(BJ)": 116.7, "r²SCAN-D4": 87.6, "LC-ωPBE-D3(BJ)": 142.4, "ωB97M-V in C-PCM": 147.0}}, "rival_saddles": [{"between_the_same_states_as": "saddle 3", "point": "saddle 4", "what": "Between the two ends of its descents, Si3–O8 forms, H7–O8 forms, Si3–H7 breaks, O8–O9 breaks and H26 moves from O8 to O9.", "unstable_mode_per_cm": "776i", "that_mode_mostly_changes": ["H7–O8", "Si3–H7"], "free_energy_at_25_C_kJ_per_mol": {"ωB97M-V": 137.7, "PBE0-D3(BJ)": 107.5, "r²SCAN-D4": 71.1, "LC-ωPBE-D3(BJ)": 155.4, "ωB97M-V in C-PCM": 142.0}, "energy_without_thermal_terms_by_ωB97M-V_kJ_per_mol": 84.8, "centre": "Si3", "centre's_charge": 1.26, "centre's_neighbours": [{"atoms": "Si3–H7", "group": "H, which leaves", "length_ang": 1.577, "bond_order": 0.6, "charge": -0.08}, {"atoms": "Si3–O2", "group": "O(Si)", "length_ang": 1.634, "bond_order": 0.75, "charge": -0.99, "hydrogen_bonds_accepted": 1, "angle_from_the_leaving_atom": 106}, {"atoms": "Si3–Si4", "group": "SiH₃", "length_ang": 2.348, "bond_order": 0.91, "charge": 0.38, "angle_from_the_leaving_atom": 108}, {"atoms": "Si3–O5", "group": "O(Si)", "length_ang": 1.618, "bond_order": 0.78, "charge": -0.99, "hydrogen_bonds_accepted": 0, "angle_from_the_leaving_atom": 108}, {"atoms": "Si3–O8", "group": "OH(O)", "length_ang": 2.968, "bond_order": 0.08, "charge": -0.41, "hydrogen_bonds_accepted": 0, "angle_from_the_leaving_atom": 10}], "other_changing_bonds": [{"atoms": "H7–O8", "length_ang": 1.446, "bond_order": 0.25}, {"atoms": "O8–O9", "length_ang": 1.755, "bond_order": 0.64}]}], "net_reaction": {"about": "That bond's reaction with the neutral reagent, between separate molecules in the continuum with no explicit water, each at 1 mol/L but for water, which is pure. The path's own products may differ from these, as by taking up water. Against eight measured equilibria, ωB97M-V's net reactions are 28 kJ/mol (109%) too favourable for the four in which HF replaces a borate's OH, and 6 (47%) off on average for the rest.", "smiles": "O=S(=O)(O)OO + [SiH3]O[SiH]([SiH3])O[SiH3] >> O=S(=O)(O)O + O[Si]([SiH3])(O[SiH3])O[SiH3]", "free_energy_at_25_C_kJ_per_mol": {"ωB97M-V": -471.4, "PBE0-D3(BJ)": -464.0, "r²SCAN-D4": -461.4, "LC-ωPBE-D3(BJ)": -474.7, "CCSD(T)": -480.3, "ωB97M-V in C-PCM": -467.7}, "energy_without_thermal_terms_by_ωB97M-V_kJ_per_mol": -479.8}, "other_saddles_or_held_points": {"about": "These are the structures' own B3LYP-D4 energies, with no thermal terms, above the reactants' complex. None is on the paths above.", "list": [{"between": ["the reactants' complex", "an adduct"], "is_a_saddle": true, "energy_kJ_per_mol": 66.8, "changing_bonds_ang": ["Si–O 2.05", "O–H 1.35", "O–H 1.11"]}, {"between": ["the products' complex", "an adduct"], "is_a_saddle": true, "energy_kJ_per_mol": 79.3, "changing_bonds_ang": ["Si–H 1.59", "H–O 1.89", "O–O 1.58", "O–H 1.50", "O–H 1.03"]}]}, "starts_in_the_search": 11652, "doubts": ["Some of these results are doubtful; see the notes after them."], "series": ["Si–H, with SiH₃ or OSiH₃ on the centre, in which what changes is the number of OSiH₃ groups on the centre", "Si(OSiH₃)₂(SiH₃)–H with each etchant"], "structures_ang": {"the separate cluster": ["Si -0.130 -2.521 0.706", "O -0.187 -1.541 -0.617", "Si -0.222 -0.019 -1.230", "Si -2.047 1.151 -0.322", "O 1.175 0.759 -0.861", "Si 2.127 1.476 0.278", "H 1.213 -2.439 1.330", "H -1.158 -2.097 1.688", "H -0.397 -3.907 0.261", "H -0.267 -0.149 -2.703", "H -3.322 0.463 -0.657", "H -2.097 2.537 -0.858", "H -1.918 1.218 1.158", "H 3.106 2.340 -0.419", "H 1.288 2.294 1.187", "H 2.836 0.436 1.060"], "the reactants' complex": ["Si -0.177 -3.610 -1.001", "O 0.270 -2.151 -0.308", "Si 0.507 -1.616 1.251", "Si 2.651 -0.688 1.427", "O -0.666 -0.491 1.576", "Si -2.341 -0.534 1.622", "H 0.286 -2.782 2.140", "O 0.236 1.979 2.402", "O 0.747 2.410 1.131", "S -0.392 3.323 0.328", "O -1.537 2.442 0.138", "O 0.370 3.597 -0.881", "O -0.668 4.470 1.162", "O 1.940 1.669 -2.113", "O 0.313 -0.257 -2.291", "O -1.902 0.926 -2.118", "H 1.033 -4.429 -1.231", "H -0.840 -3.287 -2.282", "H -1.104 -4.306 -0.080", "H 2.897 0.281 0.333", "H 3.620 -1.809 1.317", "H 2.820 -0.020 2.742", "H -2.879 -0.479 0.247", "H -2.747 -1.805 2.267", "H -2.785 0.625 2.420", "H -0.112 1.079 2.181", "H 0.388 -0.897 -1.538", "H 2.690 1.486 -1.524", "H 1.025 0.496 -2.182", "H 1.432 2.387 -1.671", "H -0.627 0.197 -2.224", "H -1.819 1.484 -1.308", "H -2.627 0.310 -1.931"], "saddle 1": ["Si -3.113 1.762 -0.490", "O -1.942 0.946 0.417", "Si -0.401 0.021 -0.274", "Si 0.992 1.726 0.518", "O -0.998 0.276 -1.794", "Si -0.938 -0.290 -3.341", "H -0.810 -1.177 0.471", "O 1.043 -1.039 -1.027", "O 1.339 -2.268 -0.352", "S 2.435 -2.026 0.902", "O 3.648 -1.540 0.265", "O 1.814 -1.043 1.775", "O 2.491 -3.375 1.413", "O -0.323 -1.155 3.575", "O -2.164 0.667 2.883", "O 3.075 -0.557 -2.242", "H -3.863 0.809 -1.333", "H -2.459 2.802 -1.307", "H -4.011 2.376 0.514", "H 0.863 1.858 1.992", "H 0.523 3.006 -0.084", "H 2.422 1.549 0.162", "H -2.000 0.410 -4.099", "H -1.182 -1.752 -3.371", "H 0.382 0.005 -3.947", "H 3.166 0.392 -2.447", "H -2.061 0.857 1.468", "H 3.716 -0.757 -1.523", "H -0.708 -2.045 3.556", "H -1.476 -0.003 3.163", "H -1.940 1.487 3.351", "H 2.063 -0.739 -1.720", "H 0.415 -1.184 2.928"], "intermediate 1": ["Si -3.297 2.105 -0.175", "O -2.273 1.393 0.948", "Si -0.574 0.216 0.460", "Si 0.601 2.042 1.354", "O -1.156 0.348 -1.078", "Si -1.057 -0.169 -2.634", "H -1.234 -0.812 1.278", "O 0.936 -0.664 0.135", "O 0.645 -1.967 -0.462", "S 1.227 -3.184 0.504", "O 2.675 -2.966 0.573", "O 0.583 -3.054 1.791", "O 0.829 -4.317 -0.302", "O 4.111 -2.039 -1.388", "O -2.826 1.397 3.484", "O 2.919 0.088 -1.538", "H -4.017 1.075 -0.955", "H -2.507 2.977 -1.067", "H -4.268 2.912 0.601", "H 2.078 1.877 1.330", "H 0.175 2.243 2.764", "H 0.249 3.260 0.578", "H -1.856 0.766 -3.461", "H -1.613 -1.538 -2.756", "H 0.349 -0.162 -3.104", "H 3.622 -1.052 -1.506", "H -2.007 1.575 3.975", "H 2.531 0.220 -2.419", "H 3.602 -2.488 -0.637", "H -2.515 1.398 1.932", "H -3.111 0.519 3.787", "H 2.153 -0.091 -0.930", "H 5.027 -1.908 -1.084"], "saddle 2": ["Si 1.937 -1.125 -1.887", "O 0.324 -1.087 -1.451", "Si -0.601 0.359 -1.082", "Si -2.625 -0.252 -2.111", "O 0.424 1.340 -1.964", "Si 0.812 2.940 -2.021", "H -1.329 1.541 -0.332", "O -0.340 0.292 0.643", "O 0.593 -0.851 1.277", "S -0.252 -1.733 2.316", "O -1.308 -2.406 1.540", "O 0.772 -2.631 2.813", "O -0.827 -0.841 3.315", "O 0.604 2.284 2.005", "O 0.521 1.315 4.271", "O -0.635 -3.288 -0.758", "H 2.750 -0.244 -1.020", "H 2.368 -2.532 -1.706", "H 2.109 -0.742 -3.306", "H -2.572 -1.395 -3.067", "H -3.631 -0.587 -1.064", "H -3.143 0.936 -2.847", "H -0.367 3.755 -2.406", "H 1.879 3.102 -3.035", "H 1.307 3.399 -0.699", "H 1.510 2.474 1.704", "H -0.967 -3.049 0.183", "H 0.237 1.537 1.421", "H 0.634 1.900 3.017", "H 1.393 1.077 4.626", "H 0.069 0.460 4.060", "H -0.247 -2.381 -1.137", "H -1.398 -3.566 -1.298"], "the products' complex": ["Si -3.071 -0.071 -0.988", "O -1.445 0.290 -0.954", "Si -0.032 -0.500 -1.285", "Si 1.255 0.707 -2.812", "O -0.453 -1.959 -1.874", "Si -0.398 -3.608 -1.819", "H 0.288 -0.943 0.937", "O 0.798 -0.669 0.130", "O 3.060 0.508 0.757", "S 2.798 1.905 1.470", "O 1.948 2.686 0.571", "O 2.110 1.599 2.740", "O 4.126 2.448 1.663", "O -0.756 -1.232 2.273", "O -0.833 2.561 0.666", "O -0.475 1.323 2.831", "H -3.342 -1.221 -0.093", "H -3.482 -0.400 -2.372", "H -3.782 1.133 -0.507", "H 0.637 0.575 -4.156", "H 2.637 0.165 -2.853", "H 1.296 2.140 -2.431", "H 0.306 -4.044 -0.591", "H 0.319 -4.103 -3.017", "H -1.787 -4.121 -1.815", "H 2.193 0.045 0.532", "H -0.653 0.343 2.674", "H -1.647 -1.539 2.032", "H -0.439 -1.847 2.954", "H 0.130 2.699 0.510", "H -1.096 1.879 0.014", "H -0.745 1.830 1.954", "H 0.535 1.420 2.859"], "saddle 3": ["Si 0.940 2.637 2.226", "O 0.212 2.038 0.891", "Si 0.302 1.033 -0.449", "Si 0.923 2.726 -1.987", "O -1.331 0.611 -0.642", "Si -2.700 1.539 -0.446", "H 0.888 -0.043 -1.421", "O 1.055 -0.322 0.400", "O 1.169 -0.430 1.992", "S -0.095 -1.233 2.599", "O -1.248 -0.355 2.567", "O -0.284 -2.411 1.728", "O 0.394 -1.571 3.922", "O 1.997 -2.493 -0.478", "O -1.533 -2.001 -0.481", "O 0.142 -3.112 -2.181", "H 0.294 2.148 3.466", "H 2.386 2.300 2.256", "H 0.811 4.117 2.194", "H 0.568 2.340 -3.385", "H 2.410 2.872 -1.962", "H 0.362 4.087 -1.743", "H -3.009 1.737 0.988", "H -3.806 0.805 -1.101", "H -2.495 2.853 -1.100", "H -0.962 -2.424 -1.197", "H -1.065 -2.189 0.414", "H 1.981 -3.142 0.251", "H 1.325 -2.804 -1.178", "H -1.505 -0.997 -0.616", "H 0.245 -2.673 -3.044", "H 1.631 -1.591 -0.105", "H -0.002 -4.054 -2.375"], "saddle 4": ["Si 0.690 -2.586 -1.558", "O 0.825 -1.833 -0.075", "Si -0.079 -1.281 1.170", "Si 0.617 -2.265 3.185", "O -1.663 -1.484 0.911", "Si -3.109 -1.039 0.237", "H 0.196 0.269 1.264", "O -0.090 1.686 1.250", "O -0.397 3.415 1.246", "S -0.449 3.869 -0.265", "O 0.893 3.644 -0.835", "O -0.780 5.281 -0.157", "O -1.465 3.064 -0.945", "O 1.568 1.328 -1.771", "O 3.062 0.055 -0.110", "O -0.823 0.433 -1.632", "H 1.397 -3.883 -1.466", "H 1.334 -1.726 -2.573", "H -0.738 -2.799 -1.878", "H 0.347 -3.724 3.122", "H -0.137 -1.651 4.305", "H 2.071 -2.022 3.353", "H -3.253 0.432 0.294", "H -3.184 -1.523 -1.158", "H -4.170 -1.680 1.047", "H -0.972 1.535 1.645", "H 3.941 -0.167 -0.455", "H 0.657 0.851 -1.777", "H 2.601 -0.798 -0.006", "H 1.363 2.249 -1.392", "H 2.187 0.838 -1.116", "H -1.198 1.308 -1.383", "H -1.242 0.203 -2.476"]}, "notes_on_the_results": {"doubts": ["For intermediate 1: a further imaginary mode of 115i cm⁻¹ remained, though it was pushed along that mode and relaxed again."]}, "run_times": ["search by a learned potential (OrbMol-v2) plus a model of solvation, 2 runs (33 atoms): 508 to 800 s each on 32 vCPUs (AMD EPYC, Intel Xeon).", "convergence of saddles, with the descents to their ends, by B3LYP-D4 in C-PCM water, in PySCF, 6 runs (33 atoms): 881 to 2,663 s each on 16 vCPUs (AMD EPYC, Intel Xeon).", "relaxation of the lowest candidates by B3LYP-D4 in C-PCM water, in PySCF, 4 runs (33 atoms): 475 to 1,052 s each on 16 vCPUs (AMD EPYC).", "vibrations by B3LYP-D4 in C-PCM water, in PySCF, 9 runs (33 atoms): 1,323 to 2,066 s each on 32 vCPUs (AMD EPYC, Intel Xeon).", "def2-TZVPD single points in PySCF, in four functionals in SMD water, and in ωB97M-V also in C-PCM and a vacuum, 9 runs (33 atoms): 953 to 2,496 s each on 8 vCPUs (AMD EPYC, Intel Xeon).", "search by a learned potential (OrbMol-v2) plus a model of solvation, 5 runs (16 to 17 atoms): 148 to 750 s each on 16 vCPUs (AMD EPYC, Intel Xeon).", "relaxation of the lowest candidates by B3LYP-D4 in C-PCM water, in PySCF, 3 runs (7 to 16 atoms): 51 to 212 s each on 4 vCPUs (AMD EPYC).", "vibrations by B3LYP-D4 in C-PCM water, in PySCF, 4 runs (16 to 17 atoms): 169 to 281 s each on 16 vCPUs (AMD EPYC).", "relaxation of the lowest candidates by B3LYP-D4 in C-PCM water, in PySCF, 3 runs (17 atoms): 199 to 1,300 s each on 8 vCPUs (AMD EPYC).", "def2-TZVPD single points in PySCF, in four functionals in SMD water, and in ωB97M-V also in C-PCM and a vacuum, 6 runs (7 to 17 atoms): 83 to 347 s each on 4 vCPUs (AMD EPYC).", "search by a learned potential (OrbMol-v2) plus a model of solvation, 2 runs (7 to 8 atoms): 141 to 193 s each on 4 vCPUs (AMD EPYC).", "vibrations by B3LYP-D4 in C-PCM water, in PySCF, 2 runs (7 to 8 atoms): 86 to 151 s each on 4 vCPUs (AMD EPYC)."]}